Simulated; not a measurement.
{"formula": "CuAu2InTe4", "space_group": "I-42m", "property": "Bader charges", "method": {"name": "r²SCAN+rVV10, with Bader's analysis of the density", "program": "our DFT code", "known_error": "In our tests on over 100 crystals, our DFT code's and VASP's mean charges of an element differed by 0.01 e in the median, and by about 0.3 e at most, in perchlorates, where our DFT code's match a calculation with all the electrons."}, "notes": ["A Bader charge is not an oxidation state: in a salt it's usually smaller, and in an alloy it also counts how the atoms share the space.", "Our own script averages the atoms' charges, and gives any maximum of the density on a bond between two like atoms of a non-metal or metalloid to those atoms.", "Electrons between the atoms, as in an electride, count as an atom's unless the density has a maximum there.", "The values leave out spin–orbit coupling."], "structure": {"cell": {"a": 6.075, "c": 12.792}, "sites": [["Cu", "2a", 0, 0, 0], ["Au", "4d", 0, 0.5, 0.25], ["In", "2b", 0, 0, 0.5], ["Te", "8i", 0.23, 0.23, 0.1236]], "relaxed_in": "r²SCAN+rVV10", "starting_structure": "a calculated one from the Alexandria database"}, "values": {"mean_charges_e": {"Cu": 0.2, "Au": -0.26, "In": 0.76, "Te": -0.11}, "mean_basin_volumes_Å3": {"Cu": 16.7, "Au": 28.3, "In": 24.6, "Te": 34.6}}, "ground_state": {"method": "r²SCAN+rVV10", "program": "our DFT code", "energy_above_hull_meV_per_atom": 83, "magnetic_order": "none"}, "run_times": {"this_property": ["Our DFT code, r²SCAN+rVV10 single point with Bader charges (8 atoms, 392 k-points): 52 s on 4 vCPUs (AMD EPYC)."]}}